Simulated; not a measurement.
{"formula": "NaMoCl6", "space_group": "P4_2/m", "property": "altermagnetism and spin splitting", "method": {"name": "r²SCAN+U+rVV10 (U = 2.7 eV on Mo)", "program": "dft", "known_error": "Its classing of a given order agreed with a second analysis for all 137 antiferromagnets in our tests, so it is as sure as the calculated order and structure."}, "notes": ["The remaining notes are on the crystal's structure and ground state.", "r²SCAN+U+rVV10 can choose the wrong magnetic order, or give one to a crystal that really has none."], "caution": "The crystal's structure or ground state is in some doubt; see the notes after the results.", "values": {"is_altermagnet": false, "largest_spin_moment_within_a_sphere_μB": 0.77, "best_other_order_less_best_altermagnet_meV_per_magnetic_atom": -3.8}, "structure": {"cell": {"a": 6.185, "c": 10.525}, "sites": [["Na", "2e", 0, 0, 0.25], ["Mo", "2c", 0, 0.5, 0], ["Cl", "4j", 0.2146, 0.1845, 0], ["Cl", "8k", 0.2247, 0.6497, 0.1549]], "relaxed_in": "r²SCAN+U+rVV10 (U = 2.7 eV on Mo)", "starting_structure": "a calculated one from the Open Quantum Materials Database"}, "ground_state": {"method": "r²SCAN+U+rVV10", "program": "dft", "energy_above_hull_meV_per_atom": 24, "magnetic_order": "antiferromagnetic"}, "notes_on_the_results": {"notes": ["In the calculated order, spins are opposed in all of the Mo–Mo pairs at 6.19 Å and in half at 6.84 Å. The real crystal's pattern can be another.", "It isn't an altermagnet, since a translation takes one spin's atoms to the other's, which makes the two spins' bands the same at every k-point. Of the orders that were searched, the best altermagnet lies 3.8 meV per Mo higher. That compares the best order of each sort on the structure and k-points of the search's rougher runs, and so leaves out what each gains by relaxing.", "The remaining notes are on the crystal's structure and ground state.", "Another structure of this formula, one built by analogy with a form of NaNbCl₆, in space group P2_1/c, lies 10 meV per atom below the crystal.", "The gap in r²SCAN+U+rVV10 may be too narrow, but a U on Mo or W can also open a gap in a crystal that is really a metal."]}}